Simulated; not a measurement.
{"formula": "InSn2Se3", "space_group": "Immm", "property": "electric field gradients and quadrupole couplings", "method": {"name": "r²SCAN+rVV10", "program": "dft", "known_error": "In our tests on 74 crystals, 83 quadrupole couplings of various elements lay typically 10% from the measured ones, and within 25% four times in five, though small ones can be far off."}, "notes": ["The gradients are for atoms at rest. Vzz is the tensor's principal value of largest size. A coupling is the size of eQVzz/h, for the isotope's tabulated quadrupole moment Q (Stone, IAEA, INDC(NDS)-0833, 2021). A site's number counts its element's sites in the structure's order.", "Spin–orbit coupling is left out, which can move the gradients at and beside In and Sn. In our tests it moved some heavy elements' by next to nothing, and Bi's in Bi₂Se₃ by over half."], "caution": "Some of these results are doubtful; see the notes after them.", "values": {"sites": {"In": {"Vzz_1e21_V_per_m2": -0.87, "asymmetry": 0.02, "Vzz_axis": "along b (towards a neighbouring Se)", "isotope": "115In", "quadrupole_coupling_size_MHz": 16.3, "highest_NQR_line_MHz": 2.71}, "Sn": {"Vzz_1e21_V_per_m2": -0.35, "asymmetry": 0.19}, "Se1": {"Vzz_1e21_V_per_m2": 3.02, "asymmetry": 0.17}, "Se2": {"Vzz_1e21_V_per_m2": -0.71, "asymmetry": 0.06}}}, "structure": {"cell": {"a": 4.202, "b": 5.906, "c": 12.655}, "sites": [["In", "2a", 0, 0, 0], ["Sn", "4i", 0, 0, 0.3319], ["Se", "2d", 0.5, 0, 0.5], ["Se", "4j", 0.5, 0, 0.1651]], "relaxed_in": "r²SCAN+rVV10", "starting_structure": "a calculated one from the Alexandria database"}, "ground_state": {"method": "r²SCAN+rVV10", "program": "dft", "energy_above_hull_meV_per_atom": 76, "magnetic_order": "none"}, "notes_on_the_results": {"notes": ["By Löwdin's projections, In's p orbital along the axis of Vzz holds 0.47 electrons, and the two across it 0.46 each on average. These counts move charge from anions to cations, so they compare only between sites with like neighbours, and to about 0.03 electron. In our tests an imbalance of under 0.2 electron followed the gradient poorly.", "At Sn, Se1 and Se2, a coarser mesh of k-points may change the gradient by up to a quarter, or by 0.04 × 10²¹ V/m² where it is small."]}, "run_times": {"this_property": ["r²SCAN+rVV10 single point with electric field gradients, 2 runs (6 atoms): 12 s (1,125 k-points) and 20 s (2,560 k-points) on 16 vCPUs (AMD EPYC).", "r²SCAN+rVV10 single point (6 atoms, 560 k-points): 24 s on 4 vCPUs (AMD EPYC).", "Together these used 10 vCPU-minutes."]}}